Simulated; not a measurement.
{"formula": "Y3ReB7", "space_group": "Cmcm", "property": "Bader charges", "method": {"name": "r²SCAN, with Bader's analysis of the density", "program": "our DFT code", "known_error": "In our tests on over 100 crystals, our DFT code's and VASP's mean charges of an element differed by 0.01 e in the median, and by about 0.3 e at most, in perchlorates, where our DFT code's match a calculation with all the electrons."}, "notes": ["Sites are numbered by element in the order of the structure's list, and are given only where an element's atoms differ by 0.05 e or more.", "A Bader charge is not an oxidation state: in a salt it's usually smaller, and in an alloy it also counts how the atoms share the space.", "Our own script averages the atoms' charges, and gives any maximum of the density on a bond between two like atoms of a non-metal or metalloid to those atoms.", "Electrons between the atoms, as in an electride, count as an atom's unless the density has a maximum there.", "The values leave out spin–orbit coupling."], "caution": "The crystal's structure or ground state is in some doubt; see the notes after the results.", "structure": {"cell": {"a": 3.542, "b": 15.811, "c": 9.354}, "sites": [["Y", "4c", 0, 0.2413, 0.25], ["Y", "8f", 0, 0.1047, 0.5599], ["Re", "4c", 0, 0.0532, 0.25], ["B", "4c", 0, 0.4578, 0.25], ["B", "8f", 0, 0.2729, 0.5344], ["B", "8f", 0, 0.3686, 0.651], ["B", "8f", 0, 0.4792, 0.5962]], "relaxed_in": "r²SCAN", "starting_structure": "a measured one from the Crystallography Open Database"}, "values": {"mean_charges_e": {"Y": 1.67, "Re": 0.26, "B": -0.75}, "charges_of_unlike_sites_e": {"B1": -1.03, "B2": -0.91, "B3": -0.6, "B4": -0.61}, "mean_basin_volumes_Å3": {"Y": 13.7, "Re": 15.1, "B": 10.7}}, "ground_state": {"method": "r²SCAN", "program": "our DFT code", "energy_above_hull_meV_per_atom": 0, "magnetic_order": "none"}, "notes_on_the_results": {"notes": ["The remaining notes are on the crystal's structure and ground state.", "Learned potentials relaxed some other structures of this formula and put them higher, and DFT didn't calculate them, so one may still be lower."]}, "run_times": {"this_property": ["Our DFT code, r²SCAN single point with Bader charges (22 atoms, 432 k-points): 24 s on 16 vCPUs (AMD EPYC)."]}}